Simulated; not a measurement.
{"formula": "Li6NiCo(CO3)2(PO4)2", "space_group": "Pm", "property": "effective masses", "method": {"name": "r²SCAN+U without spin–orbit coupling or phonons, as the bare bands' conductivity masses, averaged over each edge's carriers at 300 K", "program": "The DFT code and BoltzTraP2 26.3.1"}, "notes": ["A carrier's mass is the harmonic mean over directions.", "The distance to the next band is the least at one k-point, among the states within 0.1 eV of the edge.", "The masses are averaged over magnetic domains.", "The moments are held in their order, which a real crystal may have lost at 300 K. Another order, even of nearly the same energy, can halve or double a heavy mass.", "Values are capped at 50 mₑ. A heavier mass is only rough, and the interpolation's noise can make it far too light.", "These masses can depend strongly on the U, and with the same U two codes differed by a quarter in one of our tests. Real carriers in such a crystal may hop as small polarons, which are left out.", "The remaining notes are on the crystal's structure and ground state.", "In our tests on oxides, the gap in r²SCAN with a U missed measured ones by 0.5 eV on average, and was about as often too wide as too narrow.", "r²SCAN+U can choose the wrong magnetic order, or give one to a crystal that really has none."], "caution": "Some of these results are doubtful; see the notes after them.", "values": {"electron_mass_mₑ": "over 50", "electron_masses_by_direction_mₑ": {"along a": "over 50", "normal to the ab plane": "over 50", "along b": "over 50"}, "electron_density_of_states_mass_mₑ": 19, "effective_density_of_conduction_states_at_300_K_per_cm3": 2.1e+21, "distance_to_the_next_conduction_band_of_its_spin_eV": 0.18, "hole_mass_mₑ": "over 50", "hole_masses_by_direction_mₑ": {"at 3° from a": 44, "along b": "over 50", "at 3° from the normal to the ab plane": "over 50"}, "hole_density_of_states_mass_mₑ": 18, "effective_density_of_valence_states_at_300_K_per_cm3": 2e+21, "distance_to_the_next_valence_band_of_its_spin_eV": 0.0}, "structure": {"cell": {"a": 4.912, "b": 6.348, "c": 8.355, "beta": 96}, "sites": [["Li", "1a", 0, 0, 0], ["Li", "1b", 0.4093, 0.5, 0.2077], ["Li", "2c", 0.4712, 0.2362, 0.8306], ["Li", "2c", 0.9408, 0.2658, 0.3776], ["Ni", "1a", 0.4152, 0, 0.4348], ["Co", "1b", 0.9912, 0.5, 0.7719], ["C", "1a", 0.5272, 0, 0.1457], ["C", "1b", 0.8804, 0.5, 0.0645], ["P", "1a", 0.9387, 0, 0.6914], ["P", "1b", 0.4759, 0.5, 0.5138], ["O", "1a", 0.0459, 0, 0.5268], ["O", "1a", 0.2761, 0, 0.1746], ["O", "1a", 0.5972, 0, 0.0019], ["O", "1a", 0.6215, 0, 0.667], ["O", "1a", 0.7108, 0, 0.2689], ["O", "1b", 0.1309, 0.5, 0.0356], ["O", "1b", 0.372, 0.5, 0.6793], ["O", "1b", 0.6955, 0.5, 0.9418], ["O", "1b", 0.7932, 0.5, 0.536], ["O", "1b", 0.8108, 0.5, 0.2082], ["O", "2c", 0.0431, 0.1875, 0.7988], ["O", "2c", 0.3692, 0.3117, 0.4081]], "relaxed_in": "r²SCAN+U (U = 2.4 eV on Ni and 2.3 eV on Co)", "starting_structure": "a calculated one from the Materials Project"}, "ground_state": {"method": "r²SCAN+U", "program": "dft", "energy_above_hull_meV_per_atom": 52, "magnetic_order": "antiferromagnetic"}, "notes_on_the_results": {"notes": ["Electrons: 58 mₑ along a, 1800 normal to the ab plane and 2900 along b, with a harmonic mean of 170. Their density-of-states mass, with all bands and valleys, is 19.4 mₑ. At the edge's own wavevector, the next band of its spin lies 0.18 eV higher. Among the states within 0.1 eV of the edge, that vertical distance is no smaller.", "Holes: 43.8 mₑ at 3° from a, 97 along b and 290 at 3° from the normal to the ab plane, with a harmonic mean of 82. Their density-of-states mass, with all bands and valleys, is 18.5 mₑ. At the edge's own wavevector, the next band of its spin lies 0.16 eV lower. Among the states within 0.1 eV of the edge, that vertical distance falls to zero.", "The magnetic cell is twice as large as the crystal's primitive cell. That folds the bands, so the next band can be the same one, brought from another wavevector."], "on_the_method": {"known_error": "We have no test on magnets or on bands as narrow as its electrons' and holes', whose masses depend strongly on the functional and the U, and whose real carriers often hop as small polarons."}}, "run_times": {"this_property": ["r²SCAN+U single point with band energies, 6 runs (52 atoms, 90 k-points, spin-polarised): from 4.0 min (bands at 58 k-points) to 11 min (bands at 238 k-points) on 16 vCPUs (Intel Xeon), summing to 53 min.", "BoltzTraP2, band interpolation and Boltzmann transport (52 atoms, 14 bands, 256 irreducible k-points): 3 s on 4 vCPUs (AMD EPYC).", "Together these used 14 vCPU-hours."]}}